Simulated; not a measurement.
{"formula": "LiNb3O8", "space_group": "Cmcm", "property": "orbital make-up of the electronic states", "method": {"name": "r²SCAN, with Löwdin's projections of the states", "program": "our DFT code", "known_error": "In our tests on 61 crystals, our DFT code and VASP agreed within 0.05 eV on a centre and 1 point on a share nine times in ten, but another choice of orbitals often changes a share by 10 to 60% of itself, and typically moves a centre by 0.1 eV, or by 0.3 for an early metal's d and 0.7 for a metal's p."}, "notes": ["Our DFT code projects the states on free atoms' orbitals, made orthogonal by Löwdin's method, and our own script averages over energy, so counts and shares are approximate.", "A shell's centre is the mean energy of the middle 80% of its filled states, over all its element's atoms, and its marks are the means around their 10% and 90% points. Its count includes its share of the bonds, so a formally empty shell has one too.", "What a shell has below the lowest energy that is counted, as in the 2s bands of N, O and F, is left out, so its count can be short.", "Energies are from the valence-band top, and states are counted down to −12 eV. A shell may have gaps between its marks, so its centre is a mean and needn't be a level. Weight in a distant band can pull a mark far out, and the centre too.", "The shares of the highest filled and the lowest empty state are means over any states that are degenerate with them. Those within 0.3 eV can differ, since a flatter band nearby can outweigh that state.", "The rest of the states lies in shells that aren't named, such as most elements' outer s, or in no orbital, as between the atoms. Most metals' empty p shells aren't projected on, so their neighbours' counts and shares take in part of that weight.", "The remaining notes are on the crystal's structure and ground state.", "In a wide-gap oxide of Ti, V, Nb, Ta, Mo or W, the gap in r²SCAN is typically 0 to 15% below the measured edge of absorption, by our tests."], "structure": {"cell": {"a": 3.804, "b": 20.675, "c": 8.832}, "sites": [["Li", "4c", 0, 0.0139, 0.25], ["Nb", "4c", 0, 0.2596, 0.25], ["Nb", "8f", 0, 0.1274, 0.5562], ["O", "4c", 0, 0.788, 0.25], ["O", "4c", 0, 0.9208, 0.25], ["O", "8f", 0, 0.0645, 0.0746], ["O", "8f", 0, 0.2039, 0.0919], ["O", "8f", 0, 0.3469, 0.0909]], "relaxed_in": "r²SCAN", "starting_structure": "a guess, made by putting other elements into another crystal's structure, and relaxing or resizing it with learned potentials"}, "values": {"filled_shells": {"Nb 4d": {"electrons_per_atom": 2.5, "centre_eV": -3.21, "lower_mark_eV": -4.7, "upper_mark_eV": -1.4}, "O 2p": {"electrons_per_atom": 4.8, "centre_eV": -2.0, "lower_mark_eV": -4.3, "upper_mark_eV": -0.4}}, "shares_within_0.3_eV_of_the_valence_band_top_percent": {"O 2p": 97, "Nb 4d": 2, "the rest": 1}, "shares_within_0.3_eV_of_the_conduction_band_bottom_percent": {"Nb 4d": 94, "O 2p": 5, "the rest": 1}, "shares_of_the_highest_filled_state_percent": {"O 2p": 98, "Nb 4d": 1, "the rest": 1}, "shares_of_the_lowest_empty_state_percent": {"Nb 4d": 96, "O 2p": 4}}, "ground_state": {"method": "r²SCAN", "program": "our DFT code", "energy_above_hull_meV_per_atom": 36, "magnetic_order": "none"}, "notes_on_the_results": {"notes": ["The remaining notes are on the crystal's structure and ground state.", "The crystal lies 36 meV per atom above another structure of this formula, a measured one (COD 9015591) in space group P2_1/c."]}, "run_times": {"this_property": ["Our DFT code, r²SCAN single point with density of states (24 atoms, 147 k-points, 1,575-point k-mesh for the density of states): 57 s on 16 vCPUs (AMD EPYC)."]}}